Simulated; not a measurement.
{"formula": "LaPt2In", "space_group": "P6_3/mmc", "property": "surface energy and work function", "of": {"face": "(1 0 -1 3)", "terminations": ["In, with LaPt2 at 1.04 Å beneath it as cut", "LaPt2, with In at 0.21 Å beneath it as cut"]}, "method": {"name": "r²SCAN on a slab", "program": "dft", "known_error": "In our r²SCAN tests, work functions were 0.2 eV too low on average and up to 0.7 (37 faces of 16 crystals), and five elements' mean surface energies within 21% of measurement; compounds' are untested."}, "notes": ["The surface stress is rough: in our test on one face of a metal, it went from 0.8 to 1.9 N/m with the mesh and the thickness.", "The slab's two sides differ, so its energy and stress are their means, and any pair of numbers is in the order of the terminations.", "The slab is bare and stoichiometric. A learned potential (PET-OMat) chose its cut and starting positions, from which r²SCAN relaxed it, with its middle held. A reconstruction may have been missed, and no other thickness was tried.", "The values leave out spin–orbit coupling."], "caution": "The crystal's structure or ground state is in some doubt; see the notes after the results.", "structure": {"cell": {"a": 4.629, "c": 9.502}, "sites": [["La", "2c", "1/3", "2/3", 0.25], ["Pt", "4f", "1/3", "2/3", 0.5803], ["In", "2a", 0, 0, 0]], "relaxed_in": "r²SCAN", "starting_structure": "a calculated one from the Alexandria database", "slab": {"atoms": 40, "thickness_A": 12.4, "surface_cell": {"a": 4.63, "b": 15.5, "gamma": 81.4}}}, "values": {"mean_surface_energy_J_per_m2": 1.04, "work_function_eV": [3.57, 3.38], "mean_tensile_surface_stress_averaged_over_directions_N_per_m": 1.2, "outer_atoms_move_out_from_slab_middle_A": [{"In": -0.06}, {"Pt": {"least": -0.35, "greatest": -0.21}, "La": -0.14}]}, "ground_state": {"method": "r²SCAN", "program": "dft", "energy_above_hull_meV_per_atom": 5, "magnetic_order": "none"}, "notes_on_the_results": {"notes": ["The cut breaks 14.1 La–Pt (3.12 to 3.14 Å), 12.7 La–In (3.58 Å), 7.0 Pt–In (2.78 Å) and 7.0 Pt–Pt (3.08 to 3.22 Å) bonds per nm², for the two new faces together.", "Another cut of this face gives 1.03 J/m².", "The remaining notes are on the crystal's structure and ground state.", "Another structure of this formula, one built by analogy with a form of LiLaPt₂, in space group Pnma, lies 5 meV per atom below the crystal."]}, "run_times": {"this_property": ["The learned potential PET-OMat, first guess at the structure, which DFT may not use (8 atoms): 7 s on 4 vCPUs (AMD EPYC).", "The learned potential PET-OMat, screening and relaxations of candidate slabs, 3 runs (at most 112 atoms): from 40 s (1 face) to 4.3 min (13 faces) on 16 vCPUs, summing to 6.3 min.", "r²SCAN relaxation in a fixed cell, 7 runs (cell with vacuum): from 13 s (16 atoms, 64 k-points, 5 steps) to 9.3 min (80 atoms, 16 k-points, 6 steps) on 16 vCPUs, summing to 19 min.", "r²SCAN single point, 11 runs: from 18 s (16 atoms, 588 k-points) to 3.2 min (40 atoms, 48 k-points, cell with vacuum) on 16 vCPUs, summing to 17 min.", "r²SCAN single point, 2 runs (8 atoms): 22 s (1,008 k-points) and 89 s (1,224 k-points) on 4 vCPUs (Intel Xeon).", "Together these used 11 vCPU-hours.", "These runs were for 7 cuts of its faces together."]}}